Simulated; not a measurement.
{"formula": "AgBi3O4Cl2", "space_group": "Amm2", "property": "spin–orbit splittings at the band edges", "method": {"name": "r²SCAN with spin–orbit coupling", "program": "dft", "known_error": "In our tests on 11 semiconductors with no atom heavier than tellurium, r²SCAN's split-off energies were typically 5% under the measured ones (in Carrier and Wei, arXiv:cond-mat/0403409), while its gaps are usually too narrow, and its spin splittings have had only one test against measurement (Sakano et al., arXiv:1205.3005)."}, "notes": ["The bands, and so the gap, were made self-consistent with spin–orbit coupling, with no atom moved.", "Coordinates of k are in the reciprocal axes of the conventional cell.", "The remaining notes are on the crystal's structure and ground state.", "r²SCAN puts Cu's and Ag's filled d levels too high, so such a compound's gap is typically 0.8 to 1.5 eV too narrow, and can close.", "With spin–orbit coupling a gap in r²SCAN is usually too narrow, so it needn't be nearer the real one than the gap without."], "caution": "The crystal's structure or ground state is in some doubt; see the notes after the results.", "structure": {"cell": {"a": 5.5, "b": 5.517, "c": 12.144}, "sites": [["Ag", "2a", 0, 0, 0], ["Bi", "2a", 0, 0, 0.2879], ["Bi", "2b", 0.5, 0, 0.4754], ["Bi", "2b", 0.5, 0, 0.79], ["O", "8f", 0.2574, 0.2415, 0.379], ["Cl", "2a", 0, 0, 0.6346], ["Cl", "2b", 0.5, 0, 0.123]], "relaxed_in": "r²SCAN", "starting_structure": "a calculated one, made by putting other elements into a structure from the Materials Project or the Crystallography Open Database and relaxing it with the learned potential PET-OMat"}, "values": {"r²SCAN_gap_without_the_coupling_eV": 2.16, "r²SCAN_gap_with_the_coupling_eV": 1.85, "valence_top_at": "near k = (0, 0.13, 0.17)", "conduction_bottom_at": "near k = (0.06, 0, 1)", "valence_spin_splitting_meV": 75, "valence_spin_splitting_coefficient_α_eV_Å": 0.3, "conduction_spin_splitting_meV": 190, "conduction_spin_splitting_coefficient_α_eV_Å": 1.3}, "ground_state": {"method": "r²SCAN", "program": "dft", "energy_above_hull_meV_per_atom": 7, "magnetic_order": "none"}, "notes_on_the_results": {"notes": ["Without the coupling, neither edge is a threefold level that lies clear of the other bands, so no split-off energy is given.", "Spins at the valence edge: the band's two branches lie 75 meV apart. The edge lies 0.166 Å⁻¹ from Γ, where time reversal makes them meet, and 22 meV higher than the band there. Near Γ they part by 2αk, with a linear coefficient α of 0.30 eV Å across [0 0 1] and next to nothing along it. The spins circle round the point at right angles to k, in Rashba's pattern. Their component along any one axis makes up at most 54% of their squared length, with each direction of k weighted by its splitting squared. Rashba's pattern makes up 100% of the spins' squared length, with the same weights.", "Spins at the conduction edge: the band's two branches lie 186 meV apart. The edge lies 0.071 Å⁻¹ from the zone-boundary point k = (0, 0, 1), where time reversal makes them meet, and 42 meV lower than the band there. Near that point they part by 2αk, with a linear coefficient α of 1.33 eV Å along [1 0 0], 1.11 along [0 1 0], and next to nothing at right angles to both. The spins circle round the point at right angles to k, in Rashba's pattern. Their component along any one axis makes up at most 60% of their squared length, with each direction of k weighted by its splitting squared. Rashba's pattern makes up 99% of the spins' squared length, with the same weights.", "The remaining notes are on the crystal's structure and ground state.", "Another structure of this formula, one built by analogy with a form of LiBi₃O₄Cl₂, in space group Cmcm, lies 6 meV per atom below the crystal."]}, "run_times": {"this_property": ["r²SCAN+SOC single point with band energies (10 atoms, 48 k-points, with a search for the band edges over many further k-points): 41 s on 16 vCPUs (Intel Xeon)."]}}